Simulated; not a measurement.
{"formula": "CaPdGa2Si", "space_group": "Cmcm", "property": "electric field gradients and quadrupole couplings", "method": {"name": "r²SCAN", "program": "our DFT code", "known_error": "In our tests on 74 crystals, 83 quadrupole couplings of various elements lay typically 10% from the measured ones, and within 25% four times in five, though small ones can be far off."}, "notes": ["The gradients are for atoms at rest. Vzz is the tensor's principal value of largest size. A coupling is the size of eQVzz/h, for the isotope's tabulated quadrupole moment Q (Stone, IAEA, INDC(NDS)-0833, 2021).", "The gradient at Pd is what is left of large parts that cancel. In our repeats of gradients over 0.3 × 10²¹ V/m² that passed our other checks, our DFT code's and VASP's sizes differed by over a quarter at 3 of 36 sites of Pd and 12 of 55 of Pt."], "caution": "Some of these results are doubtful; see the notes after them.", "values": {"sites": {"Ca": {"Vzz_1e21_V_per_m2": -1.56, "asymmetry": 0.02, "isotope": "43Ca", "quadrupole_coupling_size_MHz": 1.54, "highest_NQR_line_MHz": 0.331}, "Pd": {"Vzz_1e21_V_per_m2": 5.92, "asymmetry": 0.24, "isotope": "105Pd", "quadrupole_coupling_size_MHz": 94.5, "highest_NQR_line_MHz": 28.0}, "Ga": {"Vzz_1e21_V_per_m2": 2.11, "asymmetry": 0.29, "Vzz_axis": "along c", "isotope": "69Ga", "quadrupole_coupling_size_MHz": 8.74, "highest_NQR_line_MHz": 4.43}, "Si": {"Vzz_1e21_V_per_m2": -1.02, "asymmetry": 0.67}}}, "structure": {"cell": {"a": 6.37, "b": 10.147, "c": 5.713}, "sites": [["Ca", "4c", 0, 0.2336, 0.25], ["Pd", "4c", 0, 0.8909, 0.25], ["Ga", "8e", 0.2799, 0, 0], ["Si", "4c", 0, 0.6568, 0.25]], "relaxed_in": "r²SCAN", "starting_structure": "a calculated one, made by putting other elements into a structure from the Materials Project or the Crystallography Open Database and relaxing it with the learned potential PET-OMat"}, "ground_state": {"method": "r²SCAN", "program": "our DFT code", "energy_above_hull_meV_per_atom": 0, "magnetic_order": "none"}, "notes_on_the_results": {"notes": ["By Löwdin's projections, Ga's p orbital along the axis of Vzz holds 0.69 electrons, and the two across it 0.76 each on average. These counts move charge from anions to cations, so they compare only between sites with like neighbours, and to about 0.03 electron. In our tests an imbalance of under 0.2 electron followed the gradient poorly.", "At Ca, Pd and Si, a coarser mesh of k-points may change the gradient by up to a quarter, or by 0.04 × 10²¹ V/m² where it is small."]}, "run_times": {"this_property": ["Our DFT code, r²SCAN single point with electric field gradients, 2 runs (10 atoms): 14 s (1,152 k-points) and 20 s (2,200 k-points) on 16 vCPUs (AMD EPYC).", "Our DFT code, r²SCAN single point (10 atoms, 504 k-points): 37 s on 4 vCPUs (AMD EPYC).", "Together these used 12 vCPU-minutes."]}}